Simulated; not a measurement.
{"formula": "Tl3PmY2S6", "space_group": "C2/m", "property": "band gap", "method": {"name": "HSE06, without phonons or spin–orbit coupling, but for the values that name the coupling", "program": "our DFT code", "known_error": "In our tests on six semiconductors with 4f electrons in the core, HSE06's gap was narrower than the measured one, mostly an edge of absorption, by 0.35 eV on average and by up to 0.6."}, "notes": ["Real 4f levels can lie within the gap, and absorb light below it.", "Coordinates of k are in the reciprocal axes of the conventional cell.", "The remaining notes are on the crystal's structure and ground state.", "Pm is calculated as trivalent, with its 4f electrons held in the core, so their moment and levels are left out. Its PAW file is pslibrary's, regenerated with an added f projector that was set by agreement with VASP.", "The ground state's values with spin–orbit coupling are our DFT code's without it, plus the changes that VASP finds in r²SCAN, since our DFT code can't add it with our PAW files that hold 4f electrons in the core."], "caution": "The crystal's structure or ground state is in some doubt; see the notes after the results.", "values": {"band_gap_eV": 2.18, "gap_type": "indirect", "valence_top_at": "zone-boundary point k = (0, 0, 0.5)", "conduction_bottom_at": "zone-boundary point k = (0, 1, 0)", "least_direct_gap_eV": 2.59, "least_direct_gap_at": "zone-boundary point k = (0, 0, 0.5)", "band_gap_with_spin_orbit_eV": 2.08, "least_direct_gap_with_spin_orbit_eV": 2.41}, "structure": {"cell": {"a": 6.988, "b": 12.102, "c": 7.804, "beta": 107.36}, "sites": [["Tl", "2a", 0, 0, 0], ["Tl", "4g", 0, 0.3347, 0], ["Pm", "2d", 0, 0.5, 0.5], ["Y", "4h", 0, 0.1668, 0.5], ["S", "4i", 0.2265, 0, 0.7008], ["S", "8j", 0.2378, 0.3297, 0.7027]], "relaxed_in": "r²SCAN+rVV10", "starting_structure": "a calculated one from the Alexandria database"}, "ground_state": {"method": "r²SCAN+rVV10", "program": "our DFT code", "energy_above_hull_meV_per_atom": 2, "band_gap_eV": 1.83, "band_gap_with_spin_orbit_eV": 1.73, "magnetic_order_without_4f_moments": "none"}, "notes_on_the_results": {"notes": ["The gap with spin–orbit coupling is HSE06's, less the 0.10 eV that the coupling takes from the gap in VASP's r²SCAN on this structure. That is only an estimate, and may be too wide, since VASP's band edges weren't searched for. The least direct gap with it is estimated in the same way. The coupling can't be added in our DFT code, since our PAW files with 4f electrons in the core are only scalar-relativistic.", "The remaining notes are on the crystal's structure and ground state.", "The ground state's band edges weren't searched for again with spin–orbit coupling, so its gap with that may be too wide."]}, "run_times": {"this_property": ["Our DFT code, HSE06 single point with band energies (12 atoms, 30 k-points, bands at 5 k-points): 3.7 min on 16 vCPUs (Intel Xeon)."]}}